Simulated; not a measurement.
{"formula": "Ca2PtCuN", "space_group": "P4/mmm", "property": "orbital make-up of the electronic states", "method": {"name": "r²SCAN, with Löwdin's projections of the states", "program": "our DFT code", "known_error": "In our tests on 61 crystals, our DFT code and VASP agreed within 0.05 eV on a centre and 1 point on a share nine times in ten, but another choice of orbitals often changes a share by 10 to 60% of itself, and typically moves a centre by 0.1 eV, or by 0.3 for an early metal's d and 0.7 for a metal's p."}, "notes": ["Our DFT code projects the states on free atoms' orbitals, made orthogonal by Löwdin's method, and our own script averages over energy, so counts and shares are approximate.", "A shell's centre is the mean energy of the middle 80% of its filled states, over all its element's atoms, and its marks are the means around their 10% and 90% points. Its count includes its share of the bonds, so a formally empty shell has one too.", "What a shell has below the lowest energy that is counted, as in the 2s bands of N, O and F, is left out, so its count can be short.", "Energies are from the Fermi level, and states are counted down to −12 eV. A shell may have gaps between its marks, so its centre is a mean and needn't be a level. Weight in a distant band can pull a mark far out, and the centre too.", "Densities of states are of both spins, and are converged to about 5%, except beside narrow peaks and in dips. Those at the Fermi level are averaged over about 0.1 eV, so beside a steep edge they take in its tail.", "The rest of the states lies in shells that aren't named, such as most elements' outer s, or in no orbital, as between the atoms. Most metals' empty p shells aren't projected on, so their neighbours' counts and shares take in part of that weight.", "The empty d shell of Ca is projected on for the shares, and not for the counts.", "The d shell of Ca is wide enough to take in part of the neighbours' states, so its weight at the Fermi level can be too high.", "These states are calculated without spin–orbit coupling, which would split Pt 5d."], "caution": "The crystal's structure or ground state is in some doubt; see the notes after the results.", "values": {"filled_shells": {"Pt 5d": {"electrons_per_atom": 9.6, "centre_eV": -2.41, "lower_mark_eV": -3.2, "upper_mark_eV": -1.6}, "Cu 3d": {"electrons_per_atom": 9.5, "centre_eV": -3.23, "lower_mark_eV": -4.6, "upper_mark_eV": -1.5}, "N 2p": {"electrons_per_atom": 4.8, "centre_eV": -3.16, "lower_mark_eV": -5.7, "upper_mark_eV": -0.7}}, "states_at_the_fermi_level_per_eV_per_atom": 0.096, "mean_states_per_eV_per_atom_in_ranges_from_the_fermi_level": {"−1.5 to 0 eV": 0.45, "−0.3 to 0 eV": 0.13, "0 to 0.3 eV": 0.13, "0 to 1.5 eV": 0.34}, "shares_at_the_fermi_level_percent": {"N 2p": 32, "Ca 3d": 22, "Cu 3d": 20, "Pt 5d": 3, "the rest": 23}, "states_at_the_fermi_level_per_eV_per_atom_of_its_element": {"Ca 3d": 0.054, "Pt 5d": 0.012, "Cu 3d": 0.095, "N 2p": 0.16}}, "structure": {"cell": {"a": 4.897, "c": 3.675}, "sites": [["Ca", "2e", 0, 0.5, 0.5], ["Pt", "1a", 0, 0, 0], ["Cu", "1c", 0.5, 0.5, 0], ["N", "1d", 0.5, 0.5, 0.5]], "relaxed_in": "r²SCAN", "starting_structure": "a calculated one from the Alexandria database"}, "ground_state": {"method": "r²SCAN", "program": "our DFT code", "energy_above_hull_meV_per_atom": 89, "magnetic_order": "none"}, "notes_on_the_results": {"notes": ["Within 1.5 eV of the Fermi level the density of states, per eV and atom and averaged over about 0.1 eV, is highest (0.90) at the lower end of that range. Within 1.5 eV of the Fermi level it is lowest (0.065) at −0.05 eV.", "The remaining notes are on the crystal's structure and ground state.", "The ground state's bands, in r²SCAN, touch or overlap only slightly, and that functional can close a real gap.", "Spin–orbit coupling takes the ground state's density of states at the Fermi level from 0.10 to 0.12 per eV per atom."]}, "run_times": {"this_property": ["Our DFT code, r²SCAN single point with density of states, 2 runs (5 atoms, 490 k-points, 3,528-point k-mesh for the density of states): 42 to 46 s each on 4 vCPUs (Intel Xeon).", "Of these, the runs added for the analysis of the shells (methods run: r²SCAN) used 2.8 vCPU-minutes.", "Of these, the runs added for the analysis of the Fermi level (methods run: r²SCAN) used 3.1 vCPU-minutes.", "A calculation may also rest on runs that weren't added for it."]}}